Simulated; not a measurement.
{"formula": "Na3Ce3SnS8", "space_group": "R-3m", "property": "electric field gradients and quadrupole couplings", "method": {"name": "r²SCAN+rVV10", "program": "dft", "known_error": "These runs use the DFT code's usual PAW data, as the ground state did."}, "notes": ["The gradients are for atoms at rest. Vzz is the tensor's principal value of largest size. A coupling is the size of eQVzz/h, for the isotope's tabulated quadrupole moment Q (Stone, IAEA, INDC(NDS)-0833, 2021). A site's number counts its element's sites in the structure's order.", "Spin–orbit coupling is left out, which can move the gradients at and beside Ce and Sn. In our tests it moved some heavy elements' by next to nothing, and Bi's in Bi₂Se₃ by over half.", "The gradients are those of the magnetic state, whose order, uneven filling of the orbitals or slight distortion can give a site a gradient or an asymmetry that the structure's symmetry forbids. Where it makes a site's atoms differ, the largest is given. An NQR line leaves out the hyperfine field of that order, which would split it.", "The remaining notes are on the crystal's structure and ground state.", "r²SCAN leaves the 4f electron of trivalent Ce at the Fermi level, which can make an insulator a metal. A partly filled 4f shell has several states in r²SCAN, and a calculation can end in one that is up to 0.1 eV per atom above the lowest.", "r²SCAN+rVV10 can give a metal moments that are too large, or that the real one lacks, and can choose the wrong order."], "caution": "Some of these results are doubtful; see the notes after them.", "values": {"sites": {"Na": {"Vzz_1e21_V_per_m2": -0.22, "asymmetry": 0.23, "Vzz_axis": "at 41° to its shortest bond (to S)", "isotope": "23Na", "quadrupole_coupling_size_MHz": 0.556, "highest_NQR_line_MHz": 0.28}, "Ce": {"Vzz_1e21_V_per_m2": null}, "Sn": {"Vzz_1e21_V_per_m2": -1.1, "asymmetry": 0.0}, "S1": {"Vzz_1e21_V_per_m2": 0.53, "asymmetry": 0.0, "isotope": "33S", "quadrupole_coupling_size_MHz": 0.896, "highest_NQR_line_MHz": 0.448}, "S2": {"Vzz_1e21_V_per_m2": 8.51, "asymmetry": 0.04, "isotope": "33S", "quadrupole_coupling_size_MHz": 14.3, "highest_NQR_line_MHz": 7.14}}}, "structure": {"cell": {"a": 8.138, "c": 19.667}, "sites": [["Na", "9d", 0.5, 0, 0.5], ["Ce", "9e", 0.5, 0, 0], ["Sn", "3a", 0, 0, 0], ["S", "6c", 0, 0, 0.2543], ["S", "18h", 0.1781, 0.8219, 0.5915]], "relaxed_in": "r²SCAN+rVV10", "starting_structure": "a calculated one from the Alexandria database"}, "ground_state": {"method": "r²SCAN+rVV10", "program": "dft", "energy_above_hull_meV_per_atom": 48, "magnetic_order": "antiferromagnetic", "kind_of_order_is_decided_in_this_method": false}, "notes_on_the_results": {"notes": ["In 10²¹ V/m², Vzz comes out as +6.78 (asymmetry 0.26) at Ce. That isn't given as a value, since the f shell may be partly filled, and this calculation can't be relied on for which of its orbitals are filled.", "At Sn, S1 and S2, a coarser mesh of k-points may change the gradient by up to a quarter, or by 0.04 × 10²¹ V/m² where it is small.", "The remaining notes are on the crystal's structure and ground state.", "The magnetic order is undecided, since the lowest states are too close to rank with confidence.", "The magnetic order is in doubt, since the runs that ranked the orders may have filled the orbitals differently."]}, "run_times": {"this_property": ["r²SCAN+rVV10 single point with electric field gradients (30 atoms, 150 k-points, spin-polarised): 2.5 min on 16 vCPUs (Intel Xeon).", "r²SCAN+rVV10 single point with electric field gradients on a coarser k-mesh as a check (30 atoms, 72 k-points, spin-polarised): 94 s on 16 vCPUs (Intel Xeon).", "Together these used 64 vCPU-minutes."]}}